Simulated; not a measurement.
{"formula": "MgCdZn2Se4", "space_group": "I-42m", "property": "point defect", "of": {"defect": "N on Se's site"}, "method": {"name": "DD-RSH-CAM supercell at one k-point, with the atoms held where r²SCAN+rVV10 left them after a search in PBEsol, and corrected for its size", "program": "VASP 6.6.1, with our DFT code for the band gap and the permittivities, and pydefect 0.10.1 for the correction", "known_error": "Four deep acceptors' levels were 0.4 to 1.2 eV deeper than measured."}, "notes": ["Charges from +3 to −1 were calculated, in a supercell of 48 atoms whose images lie 10.9 Å apart. There, at one mean-value k-point, away from Γ, VASP relaxed 17 defect structures with PBEsol, and then, with r²SCAN+rVV10, the best at each charge that the defect held. A relaxation stops, often at its first step in the second functional, once it is predicted to gain under 4 meV more in the first or 8 meV in the second, and that gain is counted. One that runs out of steps may have up to 50 meV left. The size correction (after Kumagai and Oba) uses a static permittivity of 8.7 to 8.8 by axis.", "VASP then ran DD-RSH-CAM on four of the defect's structures and on the perfect cell, with the atoms held. Those are the states that were stable in r²SCAN or might become so, and the hybrid hasn't tested any other charge. The valence-band top is the perfect cell's highest level, moved by r²SCAN's step from its k-point to the true top, and the gap of 3.1 eV is DD-RSH-CAM's by our DFT code. DD-RSH-CAM's share of exact exchange falls from 100% at short range to 17% at long range, which is the inverse of the crystal's electronic permittivity, and is half way between at 0.4 Å.", "Only the nearest neighbours are listed, so longer bonds may be left out.", "The remaining notes are on the crystal's structure and ground state.", "The gap in r²SCAN+rVV10 is typically 20 to 30% too narrow, by our tests."], "caution": "Some of these results are doubtful; see the notes after them.", "values": {"host_band_gap_eV": 3.09, "stable_charges": [1, 0, -1], "further_charges_may_be_stable": true, "transition_levels": [{"charges": "+1/0", "above_valence_band_eV": 0.27, "below_conduction_band_eV": 2.82}, {"charges": "0/-1", "above_valence_band_eV": 0.64, "below_conduction_band_eV": 2.45}]}, "structure": {"cell": {"a": 5.795, "c": 11.774}, "sites": [["Mg", "2a", 0, 0, 0], ["Cd", "2b", 0, 0, 0.5], ["Zn", "4d", 0, 0.5, 0.25], ["Se", "8i", 0.2438, 0.2438, 0.1343]], "relaxed_in": "r²SCAN+rVV10", "starting_structure": "a calculated one from the Alexandria database"}, "ground_state": {"method": "r²SCAN+rVV10", "program": "our DFT code", "energy_above_hull_meV_per_atom": 22, "magnetic_order": "none"}, "notes_on_the_results": {"notes": ["As the Fermi level rises through the gap, the defect's charge goes from +1 to 0, then −1. (+1/0) lies 0.27 eV above the valence-band top and 2.82 eV below the conduction-band bottom. (0/−1) lies 0.64 eV above the valence-band top and 2.45 eV below the conduction-band bottom.", "Counting from the valence-band top, the study from r²SCAN+rVV10's energies, in HSE06's gap of 2.4 eV, has (0/−1) at 0.34 eV. That puts (0/−1) 2.09 eV below HSE06's conduction-band bottom. That study's energy at a charge of 0 isn't plain r²SCAN's, whose self-interaction tends to spread a carrier. The trapped hole's energy is taken from its orbital, as calculated in the same structure without that carrier.", "At a charge of −1, it has 2 Zn at 1.96 Å, 1 Mg at 2.03 Å and 1 Cd at 2.20 Å, where Se had 2 Zn at 2.46 Å, 1 Mg at 2.55 Å and 1 Cd at 2.63 Å. At a charge of 0, with one unpaired electron and 71% of the atoms' spin on one N, it has 2 Zn at 1.97 Å, 1 Mg at 2.12 Å and 1 Cd at 2.32 Å, where Se had 2 Zn at 2.46 Å, 1 Mg at 2.55 Å and 1 Cd at 2.63 Å. At a charge of +1, it has 1 Se at 2.01 Å, 2 Zn at 2.03 Å and 1 Mg at 2.12 Å, where Se had 2 Zn at 2.46 Å, 1 Mg at 2.55 Å and 1 Cd at 2.63 Å (of which 1 Cd is now 4.19 Å away), and lies 1.1 Å off the site, and one Se atom has moved 1.0 Å towards the defect's site.", "At a charge of 0, DD-RSH-CAM leaves a force of 0.8 eV/Å, net of any in the perfect cell, on an atom, so that state might gain up to some tenths of an eV by relaxing. With self-interaction taken out, the study in r²SCAN traps a hole 0.34 eV from the valence-band top, at a charge of 0. Methods can differ by half an eV or more on such a carrier, even on one structure.", "No starting structure put a second hole into the first one's distortion, so a state with two may lie lower than any here, which would deepen its level or add one."]}, "run_times": {"this_property": ["Our DFT code, r²SCAN DFPT permittivity and Born charges with their ground state (8 atoms, 75 k-points, further k-points of its own for the field's response): 64 s on 4 vCPUs (AMD EPYC).", "Our DFT code, RPA@r²SCAN dielectric matrix at one q-point with its ground state (8 atoms, 4 k-points, 825 empty bands, 150 eV screening cutoff): 9 s on 16 vCPUs (AMD EPYC).", "Our DFT code, DD-RSH-CAM single point (8 atoms, 75 k-points): 37 s on 16 vCPUs (AMD EPYC).", "Our DFT code, DD-RSH-CAM's screened stand-in single point with band energies (8 atoms, 75 k-points, bands at 1 k-point): 46 s on 16 vCPUs (AMD EPYC).", "Our DFT code, r²SCAN single point, 2 runs (8 atoms): 9 s (75 k-points) and 13 s (200 k-points) on 4 vCPUs (AMD EPYC).", "Our DFT code, r²SCAN single point with band energies, 2 runs (8 atoms, 75 k-points): 9 s (bands at 3 k-points) and 21 s (bands at 49 k-points) on 4 vCPUs (AMD EPYC).", "Our DFT code, HSE06 single point with band energies (8 atoms, 75 k-points, bands at 1 k-point): 51 s on 16 vCPUs (AMD EPYC).", "Our DFT code, r²SCAN single point with band energies (8 atoms, 5×5×5 k-mesh, bands at 4 k-points): 11 s on 4 vCPUs (AMD EPYC).", "Our DFT code, r²SCAN DFPT Γ-point phonons, permittivity and Born charges with their ground state (8 atoms, 75 k-points, 6×6×6 k-mesh for the density and further k-points of its own for the field's response): 40 s on 16 vCPUs (AMD EPYC).", "pydefect, finite-size charge corrections, 27 runs: 1 to 4 s each on 4 vCPUs (AMD EPYC), summing to 70 s.", "Its runs, timed or not, include those on the perfect crystal, and the semilocal search for the defect's structures."]}}